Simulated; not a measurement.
{"title": "H₂(g) + Cl* → H* + HCl(g), at a surface Ge atom on Cl-covered Ge(111)", "sort": "exchange with a surface group", "process": "epitaxy on Ge from the vapour, or its doping, pretreatment or contamination", "equation": "H₂(g) + Cl* → H* + HCl(g)", "surface": "Cl-covered Ge(111): unreconstructed. Each dangling bond bears Cl. The site is a surface Ge atom. In the equation, * marks a group on the surface.", "molecules": ["hydrogen"], "series": [{"series": "exchange with a surface group, as the crystal changes (reaction: H₂(g) + Cl* → H* + HCl(g); face: (111); cover of the other sites: Cl)", "what_changes": "the crystal", "here": "Ge, at a surface Ge atom"}, {"series": "exchange with a surface group, as the face changes (reaction: H₂(g) + Cl* → H* + HCl(g); crystal: Ge; cover of the other sites: Cl; at a surface Ge atom)", "what_changes": "the face", "here": "(111)"}, {"series": "exchange with a surface group, as the reaction changes (crystal: Ge; face: (111); cover of the other sites: Cl; at a surface Ge atom)", "what_changes": "the reaction", "here": "H₂(g) + Cl* → H* + HCl(g)"}], "method": {"slab": "The slab has 8 atomic layers, and was built at the bulk's r²SCAN+rVV10 lattice constants. Its lowest two layers are held, as is the underside's ending of H. The top's reconstruction and cover were chosen, and weren't tested against others. For this record DFT relaxed all but the 27 held atoms of the slab's 90 (Ge₇₂H₉Cl₉), in a periodic cell of 12.00 by 12.00 Å at 120° (1.25 nm²) that is 30 Å high.", "dft": "Plane-wave PAW DFT in our DFT code, with a cutoff of 510 eV (around which the plane waves fade out), a 2×2 mesh of k-points shifted from Γ by 0.5 and 0.5 of a step, Gaussian smearing of 0.02 eV and a dipole correction. Each gas is one molecule in a box, at the same cutoff. Structures were converged on r²SCAN+rVV10's own forces, to 0.03 eV/Å unless a doubt says otherwise, by our optimiser, in which a learned potential only chooses the next point. Each energy is then a single point with a search for lower electronic states, magnetic ones included. The values in HSE06-D3(BJ), rev-vdW-DF2 and RPBE are such single points on r²SCAN+rVV10's structures, and not those methods' own minima or saddles. RPBE has no dispersion term, so can put a state that dispersion binds, as it does a large adsorbed molecule, far too high.", "search": "Paths were searched with the potential PET-MAD (PET-MAD-S 1.6, learned from r²SCAN without spin), with D3(BJ) added. From 1 choice of reacting atoms it relaxed 108 poses with the bonds half made, tried to climb from 14 of them to saddles, and drove the bonds from 10 other starts, and found 24 paths, repeats included. One of the lowest paths was then tried in DFT. Each saddle has a negative curvature in DFT, and was followed down on both sides. A lower path, or another reaction altogether, may exist. Any barrier between the gas and the path's start wasn't searched for in DFT.", "clusters": "A value “on a cluster” is the slab's in HSE06-D3(BJ), plus the named method's less HSE06-D3(BJ)'s on H11ClGe4, which is cut from each structure around the reacting atoms, with H on its 9 cut bonds. A gas is its own cluster. Those runs are our DFT code's, all-electron and scalar-relativistic, with the functionals in x2c-TZVPPall with added diffuse functions, and with no counterpoise correction. CCSD(T) is on restricted Hartree–Fock orbitals, with a frozen core and frozen natural orbitals, in x2c-TZVPPall, and MP2 adds the step to x2c-QZVPPall with diffuse functions, without extrapolating. Whatever the cluster leaves out, such as most of a molecule's binding by dispersion, stays the hybrid's. As a test of the cut, the change from r²SCAN+rVV10 to HSE06-D3(BJ) in the barrier differs by 0.05 eV between cluster and slab, or 2% of that value.", "zero_point_terms": "They are harmonic, from the vibrations of 7 atoms at and around the reacting bonds, with all the others held. Each is for r²SCAN+rVV10's own states, and needn't suit a method whose value is between others.", "warnings": "The optimiser's points go through the program's interface for dynamics, which can warn of a trajectory's energy whenever the search jumps to an unrelated structure. A real change of electronic state at a given structure shows against its single point, and is then listed as a doubt."}, "known_errors": ["This sort of step hasn't been checked against measurements. Where 17 of our saddles' energies from the gas were set against experiments, mostly for small molecules on silicon and metals, r²SCAN+rVV10 was off by 0.38 eV on average (70% of their mean size), and too low in 16. On the same structures the error was 0.30 eV (55%) in rev-vdW-DF2, 0.28 eV (51%) in RPBE.", "In 94 random steps of this kind, a second search with two to four times the tries found a path more than 0.1 eV lower, or one with no barrier, in 6, where barriers averaged 1.0 eV. Six slower ones hadn't ended, and neither search can find a mechanism that wasn't among its routes.", "On our structures, mostly of non-metals, VASP's single points repeated 133 of r²SCAN+rVV10's barriers to 0.008 eV on average (1% of their mean size), and 159 reaction energies to 0.012 eV (1%). A finer k-mesh moved such values by under 0.01 eV on average (under 1%), and by 0.17 eV at most.", "Energies are electronic ones, extrapolated to no smearing, with no zero-point, thermal or entropy terms and no spin–orbit coupling. They hold for this slab and coverage, and the slab's size wasn't varied for this case."], "reacting_bonds": {"site_and_mechanism": "the two bonds swap partners", "bonds_to_form": ["H91–Ge5", "H92–Cl89"], "bonds_to_break": ["H91–H92", "Ge5–Cl89"]}, "outcome": "One saddle was found on the path.", "values": [{"quantity": "barrier", "definition": "The energy of the saddle less that of the path's start.", "eV": {"r²SCAN+rVV10": 2.04, "CCSD(T) on a cluster": 2.39, "HSE06-D3(BJ)": 2.1, "rev-vdW-DF2": 1.95, "RPBE": 2.17, "ωB97M-V on a cluster": 2.31}, "agreement": "The slab's 3 methods with dispersion span 0.15 eV, or 7% of r²SCAN+rVV10's value.", "zero_point_term_to_add_eV": {"r²SCAN+rVV10": 0.03}}, {"quantity": "saddle's energy from the gas", "definition": "The energy of the saddle less that of the reactants apart. It's negative where the saddle lies below the gas's level.", "eV": {"r²SCAN+rVV10": 2.01, "CCSD(T) on a cluster": 2.35, "HSE06-D3(BJ)": 2.05, "rev-vdW-DF2": 1.92, "RPBE": 2.18, "ωB97M-V on a cluster": 2.27}, "agreement": "The slab's 3 methods with dispersion agree on the sign, and span 0.13 eV, or 6% of r²SCAN+rVV10's value. RPBE, without dispersion, has the same sign as r²SCAN+rVV10.", "zero_point_term_to_add_eV": {"r²SCAN+rVV10": 0.06}}, {"quantity": "reverse barrier", "definition": "The energy of the saddle less that of the path's end.", "eV": {"r²SCAN+rVV10": 1.66, "CCSD(T) on a cluster": 2.09, "HSE06-D3(BJ)": 1.78, "rev-vdW-DF2": 1.55, "RPBE": 1.89, "ωB97M-V on a cluster": 1.98}, "agreement": "The slab's 3 methods with dispersion span 0.23 eV, or 14% of r²SCAN+rVV10's value.", "zero_point_term_to_add_eV": {"r²SCAN+rVV10": -0.05}}, {"quantity": "adsorption energy", "definition": "The energy of the path's start less that of the reactants apart. It's negative where the gas binds, before it reacts. Only places near the reacting sites were searched.", "eV": {"r²SCAN+rVV10": -0.02, "CCSD(T) on a cluster": -0.04, "HSE06-D3(BJ)": -0.04, "rev-vdW-DF2": -0.03, "RPBE": 0.01, "ωB97M-V on a cluster": -0.04}, "agreement": "The slab's 3 methods with dispersion agree on the sign, and span 0.02 eV.", "zero_point_term_to_add_eV": {"r²SCAN+rVV10": 0.03}}, {"quantity": "reaction energy", "definition": "The energy of the products apart less that of the reactants apart. It's negative where the step releases energy. The surface after was relaxed from this path's end, and may not be in its lowest form.", "eV": {"r²SCAN+rVV10": 0.54, "CCSD(T) on a cluster": 0.47, "HSE06-D3(BJ)": 0.5, "rev-vdW-DF2": 0.56, "RPBE": 0.26, "ωB97M-V on a cluster": 0.49}, "agreement": "The slab's 3 methods with dispersion agree on the sign, and span 0.06 eV, or 11% of r²SCAN+rVV10's value. RPBE, without dispersion, has the same sign as r²SCAN+rVV10.", "zero_point_term_to_add_eV": {"r²SCAN+rVV10": 0.08}}, {"quantity": "reaction energy before anything leaves", "definition": "The energy of the path's end less that of the reactants apart.", "eV": {"r²SCAN+rVV10": 0.35, "CCSD(T) on a cluster": 0.26, "HSE06-D3(BJ)": 0.28, "rev-vdW-DF2": 0.37, "RPBE": 0.29, "ωB97M-V on a cluster": 0.29}, "agreement": "The slab's 3 methods with dispersion agree on the sign, and span 0.09 eV, or 26% of r²SCAN+rVV10's value. RPBE, without dispersion, has the same sign as r²SCAN+rVV10.", "zero_point_term_to_add_eV": {"r²SCAN+rVV10": 0.11}}, {"quantity": "desorption energy of what leaves", "definition": "The energy of the products apart less that of the path's end. It includes the surface's relaxation afterwards, and no barrier to it was searched for.", "eV": {"r²SCAN+rVV10": 0.19, "CCSD(T) on a cluster": 0.21, "HSE06-D3(BJ)": 0.22, "rev-vdW-DF2": 0.19, "RPBE": -0.03, "ωB97M-V on a cluster": 0.2}, "agreement": "The slab's 3 methods with dispersion agree on the sign, and span 0.03 eV, or 16% of r²SCAN+rVV10's value.", "zero_point_term_to_add_eV": {"r²SCAN+rVV10": -0.03}}], "rate_constants": {"about": "log₁₀ of rates in s⁻¹ over one saddle at one site, by harmonic transition-state theory. Each takes its method's energies, and r²SCAN+rVV10's quantum vibrations of the atoms that the zero-point terms cover, with those under 50 cm⁻¹ raised to that. The spread is that of the methods with dispersion. It isn't the whole error, since tunnelling, other paths, anharmonic motion and the other atoms' entropy are left out. None is given where a barrier is too low for the theory, or from a molecule that the method binds by under 3kT. They haven't been checked against measurements, and aren't rates of growth or etching.", "tables": [{"of": "From the gas over the saddle. It's for a free site and an ideal gas at 1 Torr, and holds while adsorbed molecules mostly desorb again. None is given where they would mostly fill the site.", "rates": [{"celsius": 300, "log10_per_second": {"r²SCAN+rVV10": -13.7, "CCSD(T) on a cluster": -16.6, "HSE06-D3(BJ)": -14.0, "rev-vdW-DF2": -12.9, "RPBE": -15.2, "ωB97M-V on a cluster": -15.9}, "spread_in_decades": 3.7}, {"celsius": 400, "log10_per_second": {"r²SCAN+rVV10": -11.0, "CCSD(T) on a cluster": -13.5, "HSE06-D3(BJ)": -11.3, "rev-vdW-DF2": -10.3, "RPBE": -12.3, "ωB97M-V on a cluster": -13.0}, "spread_in_decades": 3.2}, {"celsius": 500, "log10_per_second": {"r²SCAN+rVV10": -9.1, "CCSD(T) on a cluster": -11.3, "HSE06-D3(BJ)": -9.3, "rev-vdW-DF2": -8.5, "RPBE": -10.2, "ωB97M-V on a cluster": -10.8}, "spread_in_decades": 2.8}]}, {"of": "Backwards from the path's end over the saddle. The molecule can desorb instead, so this doesn't rank gases by how readily they react.", "rates": [{"celsius": 300, "log10_per_second": {"r²SCAN+rVV10": -2.4, "CCSD(T) on a cluster": -6.1, "HSE06-D3(BJ)": -3.4, "rev-vdW-DF2": -1.5, "RPBE": null, "ωB97M-V on a cluster": -5.2}, "spread_in_decades": 4.6}, {"celsius": 400, "log10_per_second": {"r²SCAN+rVV10": null, "CCSD(T) on a cluster": -3.5, "HSE06-D3(BJ)": -1.2, "rev-vdW-DF2": null, "RPBE": null, "ωB97M-V on a cluster": null}}]}]}, "states": {"about": "All of these are r²SCAN+rVV10's, unless a key names another method. An atom's number is its place in the cell, and a bonded neighbour is any atom within about 1.3 times the sum of the covalent radii, which at a saddle can be a mere contact. Energies count from the surface before the step, with any arriving gas far away. An imaginary wavenumber is from DFT's curvature along a direction that the optimiser's model gave, so its size is a lower limit. Stiff vibrations are the harmonic ones above 1300 cm⁻¹, of the atoms around the reacting bonds alone. Bader's charges are left out where their basins were doubtful, and on a slab with covalent bonds between like atoms, where their signs can mislead. Löwdin's are on another scale, and are too positive by the electrons that their orbitals miss, as their mean shows. A slab's gap and edges are those of the whole thin slab at its k-points, surface states and underside included, so they aren't the material's own. Those points omit Γ, so they can overstate even the slab's gap, and serve only to compare states. Where a molecule has no bound empty level, its LUMO is a state of its box. The dipole is the whole cell's, and is positive where its positive end is on top.", "in_order": [{"state": "the surface before the step", "is": "a minimum", "lengths_Å": {"Ge5–Cl89": 2.15}, "bonded_neighbours_Å": {"Ge5": "Cl89 2.15, Ge18 2.44, Ge14 2.44, Ge17 2.44", "Cl89": "Ge5 2.15"}, "loewdin_charges_e": {"Ge5": 0.34, "Cl89": -0.19, "mean of all atoms": 0.03}, "gap_eV": {"r²SCAN+rVV10": 1.17, "HSE06-D3(BJ)": 1.54}, "band_edges_from_the_vacuum_eV": {"r²SCAN+rVV10": {"highest_filled": -6.24, "lowest_empty": -5.07}, "HSE06-D3(BJ)": {"highest_filled": -6.49, "lowest_empty": -4.95}}, "dipole_e_Å": -1.17}, {"state": "the arriving gas", "is": "a molecule of H₂", "lengths_Å": {"H91–H92": 0.74}, "stiff_vibrations_per_cm": [4431], "bonded_neighbours_Å": {"H91": "H92 0.74", "H92": "H91 0.74"}, "loewdin_charges_e": {"H91": 0.04, "H92": 0.04, "mean of all atoms": 0.04}, "homo_lumo_gap_eV": {"r²SCAN+rVV10": 10.91, "HSE06-D3(BJ)": 11.48}}, {"state": "the path's start", "is": "a minimum", "energy_eV": -0.02, "lengths_Å": {"H91–Ge5": 5.88, "H92–Cl89": 3.6, "H91–H92": 0.74, "Ge5–Cl89": 2.16}, "stiff_vibrations_per_cm": [4422], "bonded_neighbours_Å": {"Ge5": "Cl89 2.16, Ge14 2.44, Ge18 2.44, Ge17 2.44", "Cl89": "Ge5 2.16", "H91": "H92 0.74", "H92": "H91 0.74"}, "loewdin_charges_e": {"Ge5": 0.34, "Cl89": -0.2, "H91": 0.04, "H92": 0.04, "mean of all atoms": 0.03}, "gap_eV": {"r²SCAN+rVV10": 1.17, "HSE06-D3(BJ)": 1.54}, "dipole_e_Å": -1.17}, {"state": "the saddle", "is": "a saddle", "energy_eV": 2.01, "lengths_Å": {"H91–Ge5": 1.78, "H92–Cl89": 1.61, "H91–H92": 0.96, "Ge5–Cl89": 2.65}, "angles_deg": {"H92–H91–Ge5": 90, "Cl89–Ge5–H91": 66, "H91–H92–Cl89": 155, "Ge5–Cl89–H92": 49}, "imaginary_wavenumber_per_cm": 1068, "stiff_vibrations_per_cm": [1379, 1837], "bonded_neighbours_Å": {"Ge5": "H91 1.78, Ge14 2.44, Ge17 2.44, Ge18 2.49, Cl89 2.65", "Cl89": "H92 1.61, Ge5 2.65", "H91": "H92 0.96, Ge5 1.78", "H92": "H91 0.96, Cl89 1.61"}, "loewdin_charges_e": {"Ge5": 0.34, "Cl89": -0.3, "H91": -0.05, "H92": 0.21, "mean of all atoms": 0.03}, "gap_eV": {"r²SCAN+rVV10": 1.07, "HSE06-D3(BJ)": 1.45}, "dipole_e_Å": -1.2}, {"state": "the path's end", "is": "a minimum", "energy_eV": 0.35, "lengths_Å": {"H91–Ge5": 1.53, "H92–Cl89": 1.29, "H91–H92": 2.72, "Ge5–Cl89": 4.2}, "stiff_vibrations_per_cm": [2099, 2857], "bonded_neighbours_Å": {"Ge5": "H91 1.53, Ge18 2.43, Ge17 2.43, Ge14 2.43", "Cl89": "H92 1.29", "H91": "Ge5 1.53", "H92": "Cl89 1.29"}, "loewdin_charges_e": {"Ge5": 0.13, "Cl89": -0.19, "H91": 0.03, "H92": 0.26, "mean of all atoms": 0.03}, "gap_eV": {"r²SCAN+rVV10": 1.2, "HSE06-D3(BJ)": 1.56}, "dipole_e_Å": -1.21}, {"state": "the surface after the step", "is": "a minimum", "lengths_Å": {"H91–Ge5": 1.53}, "stiff_vibrations_per_cm": [2105], "bonded_neighbours_Å": {"Ge5": "H91 1.53, Ge18 2.43, Ge14 2.43, Ge17 2.43", "H91": "Ge5 1.53"}, "loewdin_charges_e": {"Ge5": 0.14, "H91": 0.03, "mean of all atoms": 0.03}, "gap_eV": {"r²SCAN+rVV10": 1.2, "HSE06-D3(BJ)": 1.56}, "band_edges_from_the_vacuum_eV": {"r²SCAN+rVV10": {"highest_filled": -6.16, "lowest_empty": -4.96}, "HSE06-D3(BJ)": {"highest_filled": -6.4, "lowest_empty": -4.83}}, "dipole_e_Å": -1.1}, {"state": "the leaving gas", "is": "a molecule of HCl", "lengths_Å": {"H92–Cl89": 1.28}, "stiff_vibrations_per_cm": [2972], "bonded_neighbours_Å": {"Cl89": "H92 1.28", "H92": "Cl89 1.28"}, "loewdin_charges_e": {"Cl89": -0.19, "H92": 0.28, "mean of all atoms": 0.05}, "homo_lumo_gap_eV": {"r²SCAN+rVV10": 7.77, "HSE06-D3(BJ)": 8.29}}]}, "structures": {"about": "Positions in Å of the reacting groups and the atoms that hold them, with the vacuum along +z. The slab is periodic in its plane, so two bonded atoms may be printed a cell apart. The minima and saddles are r²SCAN+rVV10's.", "the path's start": "Ge5 2.01 5.77 18.11; Ge14 2.01 3.46 17.33; Ge17 0.01 6.92 17.33; Ge18 4.01 6.92 17.33; Cl89 2.02 5.77 20.26; H91 -0.73 4.26 23.09; H92 -0.08 4.61 22.95", "the saddle": "Ge5 1.89 5.70 18.16; Ge14 2.00 3.42 17.30; Ge17 -0.03 6.94 17.30; Ge18 3.95 6.88 17.44; Cl89 2.84 6.17 20.59; H91 0.85 5.12 19.48; H92 1.48 5.45 20.12", "the path's end": "Ge5 2.01 5.78 18.17; Ge14 2.01 3.50 17.33; Ge17 0.04 6.91 17.32; Ge18 3.98 6.91 17.32; Cl89 2.65 5.13 22.27; H91 2.01 5.79 19.70; H92 3.22 4.22 21.57"}, "run_times": ["relaxations with the learned potential PET-MAD and D3(BJ) (90 atoms): 25 s on 8 vCPUs (AMD EPYC).", "search for the step's paths with the learned potential PET-MAD and D3(BJ) (92 atoms): 824 s on 16 vCPUs (AMD EPYC).", "r²SCAN+rVV10 relaxation in our DFT code, with the learned potential PET-MAD choosing the steps, 3 runs (90 to 92 atoms): 86 to 141 s each on 16 vCPUs (AMD EPYC, Intel Xeon).", "r²SCAN+rVV10 single point in our DFT code, with a search for lower electronic states, 6 runs (90 to 92 atoms): 142 to 270 s each on 16 vCPUs (AMD EPYC, Intel Xeon).", "r²SCAN+rVV10 relaxation of a molecule in our DFT code, with the learned potential PET-MAD choosing the steps, 2 runs (2 atoms): 15 to 47 s each on 8 vCPUs (AMD EPYC, Intel Xeon).", "r²SCAN+rVV10 single point of a molecule in our DFT code, with a search for lower electronic states, 2 runs (2 atoms): 18 to 38 s each on 8 vCPUs (AMD EPYC, AMD EPYC 9755).", "r²SCAN+rVV10 search for saddles and their ends in our DFT code, with the learned potential PET-MAD choosing the steps (92 atoms): 800 s on 16 vCPUs (AMD EPYC).", "rev-vdW-DF2 single point of a molecule in our DFT code, with a search for lower electronic states, 2 runs (2 atoms): 9 to 26 s each on 8 vCPUs (AMD EPYC, AMD EPYC 9755).", "RPBE single point of a molecule in our DFT code, with a search for lower electronic states, 2 runs (2 atoms): 6 to 7 s each on 8 vCPUs (AMD EPYC, AMD EPYC 9755).", "HSE06-D3(BJ) single point of a molecule in our DFT code, with a search for lower electronic states, 2 runs (2 atoms): 9 to 14 s each on 8 vCPUs (AMD EPYC, AMD EPYC 9755).", "rev-vdW-DF2 single point in our DFT code, with a search for lower electronic states (90 atoms): 210 s on 16 vCPUs (Intel Xeon).", "RPBE single point in our DFT code, with a search for lower electronic states (90 atoms): 189 s on 16 vCPUs (Intel Xeon).", "HSE06-D3(BJ) single point in our DFT code, with a search for lower electronic states (90 atoms): 1,581 s on 16 vCPUs (AMD EPYC 9755).", "rev-vdW-DF2 single points on 4 structures in our DFT code, with a search for lower electronic states (92 atoms): 1,341 s on 16 vCPUs (Intel Xeon).", "RPBE single points on 4 structures in our DFT code, with a search for lower electronic states (92 atoms): 624 s on 16 vCPUs (AMD EPYC).", "HSE06-D3(BJ) single points on 4 structures in our DFT code, with a search for lower electronic states (92 atoms): 7,263 s on 16 vCPUs (Intel Xeon).", "r²SCAN+rVV10 force constants by finite differences in our DFT code, 5 runs (90 to 92 atoms): 471 to 2,469 s each on 16 vCPUs (AMD EPYC, Intel Xeon).", "r²SCAN+rVV10 force constants by finite differences in our DFT code, 2 runs (2 atoms): 22 to 67 s each on 8 vCPUs (AMD EPYC, AMD EPYC 9755).", "single points of a molecule or a capped cluster in HSE06-D3(BJ), ωB97M-V, r²SCAN+rVV10, in a triple-zeta basis, in our DFT code, 7 runs (2 to 16 atoms): 4 to 26 s each on 8 vCPUs (AMD EPYC, AMD EPYC 9755, Intel Xeon).", "CCSD(T) of a molecule or a capped cluster in a triple-zeta basis, with MP2 in a quadruple-zeta one, in our DFT code, 5 runs (14 to 16 atoms): 38 to 171 s each on 16 vCPUs (AMD EPYC, Intel Xeon).", "CCSD(T) of a molecule or a capped cluster in a triple-zeta basis, with MP2 in a quadruple-zeta one, in our DFT code, 2 runs (2 atoms): 5 to 15 s each on 8 vCPUs (AMD EPYC, Intel Xeon)."]}